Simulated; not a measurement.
{"formula": "MgHg3Te4", "space_group": "I-42m", "property": "Seebeck coefficient against doping and temperature", "of": {"carriers": "holes"}, "method": {"name": "Boltzmann equation at a constant relaxation time, on HSE06's bands with spin–orbit coupling, as our own script fitted them to its levels and r²SCAN's", "program": "The DFT code and BoltzTraP2 26.3.1", "known_error": "In our tests on 16 doped crystals with gaps under 1 eV in r²SCAN, it missed 66 measured coefficients by 20 μV/K in the median, and nine in ten by under 70."}, "notes": ["BoltzTraP2 interpolated the bands from 133 k-points that symmetry leaves distinct, and misses further points near the edges by about 1 meV.", "The undoped values hang on the gap, and the coefficient above all on the assumption that electrons and holes have the same relaxation time. At 300 and 600 K they hold only for a perfect crystal, since a real one's defects can outnumber so few carriers. At 300 K the coefficient can be tens of μV/K off, since the sums count no state over 18 kT from the Fermi level.", "Each mass is that of one parabolic band with as many holes and the same conductivity or Seebeck coefficient. Those are of the holes alone, and count the undoped crystal's own among them.", "The values without an axis are for grains of all orientations side by side.", "While one sign of carrier conducts, the coefficient depends on how the relaxation time changes with energy, and not on its length. The second set of values has scattering in proportion to the density of states, which in doped crystals missed measurements by more, nearly always falling short, and sometimes had the wrong sign.", "Doping only moves the Fermi level in the static crystal's bands, which is crude at 10²¹ per cm³. Phonon drag and polarons are left out, and whether the crystal can be so doped or so heated isn't calculated.", "The remaining notes are on the crystal's structure and ground state.", "The ground state's two gaps alone don't show whether spin–orbit coupling has inverted the bands.", "With spin–orbit coupling a gap in r²SCAN+rVV10 is usually too narrow, unless the bands are inverted, so it needn't be nearer the real one than the gap without."], "caution": "The crystal's structure or ground state is in some doubt; see the notes after the results.", "structure": {"cell": {"a": 6.502, "c": 13.008}, "sites": [["Mg", "2a", 0, 0, 0], ["Hg", "2b", 0, 0, 0.5], ["Hg", "4d", 0, 0.5, 0.25], ["Te", "8i", 0.2471, 0.2471, 0.1236]], "relaxed_in": "r²SCAN+rVV10", "starting_structure": "a calculated one from the Alexandria database"}, "values": {"net_doping_per_cm3": [1e+18, 1e+19, 1e+20, 1e+21], "seebeck_coefficient_microvolt_per_K": {"300 K": [456, 263, 100, 30], "600 K": [534, 353, 170, 60], "900 K": [79, 396, 221, 86]}, "seebeck_coefficient_with_scattering_by_density_of_states_microvolt_per_K": {"300 K": [398, 210, 66, 10], "600 K": [83, 291, 120, 23], "900 K": [-336, 23, 157, 36]}, "seebeck_coefficient_by_axis_microvolt_per_K": {"a": {"300 K": [457, 263, 100, 30], "600 K": [534, 353, 170, 59], "900 K": [76, 396, 221, 85]}, "c": {"300 K": [455, 262, 100, 30], "600 K": [535, 353, 170, 60], "900 K": [87, 397, 222, 88]}}, "conductivity_over_relaxation_time_1e18_per_ohm_m_s": {"300 K": [0.055, 0.55, 5.3, 40], "600 K": [0.053, 0.52, 5.1, 40], "900 K": [0.12, 0.5, 4.8, 40]}, "conductivity_over_relaxation_time_by_axis_1e18_per_ohm_m_s": {"a": {"300 K": [0.055, 0.55, 5.3, 40], "600 K": [0.053, 0.52, 5.1, 40], "900 K": [0.12, 0.5, 4.8, 40]}, "c": {"300 K": [0.055, 0.55, 5.3, 41], "600 K": [0.053, 0.52, 5.0, 41], "900 K": [0.11, 0.5, 4.8, 40]}}, "undoped_seebeck_coefficient_microvolt_per_K": {"300 K": -694, "600 K": -335, "900 K": -218}, "undoped_seebeck_coefficient_with_scattering_by_density_of_states_microvolt_per_K": {"300 K": -871, "600 K": -424, "900 K": -277}, "undoped_seebeck_coefficient_by_axis_microvolt_per_K": {"a": {"300 K": -697, "600 K": -337, "900 K": -220}, "c": {"300 K": -688, "600 K": -331, "900 K": -215}}, "undoped_conductivity_over_relaxation_time_1e18_per_ohm_m_s": {"300 K": 3.7e-05, "600 K": 0.017, "900 K": 0.17}, "undoped_conductivity_over_relaxation_time_by_axis_1e18_per_ohm_m_s": {"a": {"300 K": 3.7e-05, "600 K": 0.018, "900 K": 0.17}, "c": {"300 K": 3.6e-05, "600 K": 0.017, "900 K": 0.16}}, "undoped_carriers_of_each_sign_per_cm3": {"300 K": 71000000000000.0, "600 K": 4.1e+16, "900 K": 4.6e+17}, "fermi_level_below_the_valence_band_top_eV": {"300 K": [-0.07, -0.01, 0.1, 0.4], "600 K": [-0.2, -0.08, 0.07, 0.39], "900 K": [-0.34, -0.17, 0.03, 0.37]}, "conductivity_mass_in_electron_masses": {"300 K": [0.51, 0.51, 0.53, 0.7], "600 K": [0.54, 0.54, 0.56, 0.7], "900 K": [0.57, 0.57, 0.59, 0.71]}, "seebeck_mass_in_electron_masses": {"300 K": [0.75, 0.76, 0.78, 1.0], "600 K": [0.78, 0.78, 0.79, 1.0], "900 K": [0.81, 0.81, 0.83, 1.0]}, "highest_power_factor_over_relaxation_time_1e10_W_per_m_K2_s": {"300 K": 5.5, "600 K": 15, "900 K": 29}, "doping_at_that_power_factor_per_cm3": {"300 K": 6e+19, "600 K": 2e+20, "900 K": 8e+20}, "seebeck_coefficient_at_that_power_factor_microvolt_per_K": {"300 K": 130, "600 K": 134, "900 K": 94}, "with_a_coefficient_of_at_least_100_microvolt_per_K": {"highest_power_factor_over_relaxation_time_1e10_W_per_m_K2_s": {"900 K": 29}, "doping_at_that_power_factor_per_cm3": {"900 K": 7e+20}, "seebeck_coefficient_at_that_power_factor_microvolt_per_K": {"900 K": 100}}, "gap_of_these_bands_eV": 0.54}, "ground_state": {"method": "r²SCAN+rVV10", "program": "dft", "energy_above_hull_meV_per_atom": 13, "magnetic_order": "none"}, "notes_on_the_results": {"notes": ["The bands are r²SCAN's, corrected by a fit to HSE06's own levels at 35 k-points. Near the edges the fit misses a point that is left out of it by about 5 meV, on average.", "The bands have a gap of 0.54 eV, against a gap of 0.19 eV in r²SCAN with spin–orbit coupling.", "Within 0.3 eV of their top, the valence bands have maxima at Γ (one valley, shared by 2 bands).", "The undoped crystal's own electrons and holes change the coefficient by 10 μV/K or more up to 10¹⁸ per cm³ at 600 K and up to 10¹⁹ at 900 K, and the second set's often at heavier doping and lower temperature too. Those values hang on the gap, and on giving electrons and holes the same relaxation time.", "The highest power factor is sought among the dopings of 10¹⁷ to 10²¹ per cm³ that give the coefficient the carriers' own sign, and leave the Fermi level within 0.5 eV of the gap. At 900 K its coefficient is under 100 μV/K in size, so the carriers' own conduction of heat would leave a poor thermoelectric.", "The remaining notes are on the crystal's structure and ground state.", "In r²SCAN+rVV10, a gap as narrow as this crystal's is often half the real one, or less."]}, "run_times": {"this_property": ["r²SCAN single point, 2 runs (8 atoms): 9 s (32 k-points) and 15 s (147 k-points) on 4 vCPUs (AMD EPYC).", "r²SCAN single point with band energies, 2 runs (8 atoms, 75 k-points): 10 s (bands at 3 k-points) and 26 s (bands at 61 k-points) on 4 vCPUs (AMD EPYC).", "r²SCAN+SOC single point with band energies, 6 runs (8 atoms, 75 k-points): from 12 s (bands at 8 k-points) to 34 s (bands at 70 k-points) on 16 vCPUs (AMD EPYC), summing to 1.9 min.", "Gaussian-process model of a hybrid's correction to the bands, 3 runs: 1 s each on 4 vCPUs (AMD EPYC), summing to 3 s.", "HSE06+SOC single point with band energies, 2 runs (8 atoms, 16 k-points, light settings): 2.2 min (bands at 12 k-points) and 2.6 min (bands at 18 k-points) on 16 vCPUs (AMD EPYC).", "BoltzTraP2, band interpolation and Boltzmann transport (8 atoms, 8 bands, 133 irreducible k-points): 7 s on 4 vCPUs (AMD EPYC).", "BoltzTraP2, band interpolation and search for valleys (8 atoms, 8 bands, 133 irreducible k-points): 7 s on 4 vCPUs (AMD EPYC).", "Together these used 1.9 vCPU-hours."]}}